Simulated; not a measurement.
{"formula": "H10B2N2", "space_group": "Pc", "property": "spin–orbit splittings at the band edges", "method": {"name": "r²SCAN with spin–orbit coupling", "program": "dft", "known_error": "In our tests on 11 semiconductors with no atom heavier than tellurium, r²SCAN's split-off energies were typically 5% under the measured ones (in Carrier and Wei, arXiv:cond-mat/0403409), while its gaps are usually too narrow, and its spin splittings have had only one test against measurement (Sakano et al., arXiv:1205.3005)."}, "notes": ["The bands, and so the gap, were made self-consistent with spin–orbit coupling, with no atom moved.", "Coordinates of k are in the reciprocal axes of the conventional cell.", "The remaining notes are on the crystal's structure and ground state.", "In a crystal of molecules, the gap in r²SCAN+rVV10 was typically 35 to 45% narrower than by G₀W₀ in our tests."], "values": {"r²SCAN_gap_without_the_coupling_eV": 6.6, "r²SCAN_gap_with_the_coupling_eV": 6.6, "valence_top_at": "zone-boundary point k = (0.5, 0, 0)", "conduction_bottom_at": "near k = (0.52, 0, −0.19)", "valence_spin_splitting_meV": 0, "valence_spin_splitting_coefficient_α_eV_Å": "under 0.05", "conduction_spin_splitting_meV": 0}, "structure": {"cell": {"a": 7.271, "b": 4.363, "c": 7.452, "beta": 121.55}, "sites": [["N", "2a", 0, 0.2549, 0], ["N", "2a", 0.4086, 0.2564, 0.2734], ["H", "2a", 0.023, 0.1847, 0.8824], ["H", "2a", 0.1471, 0.2499, 0.3541], ["H", "2a", 0.1825, 0.1351, 0.7266], ["H", "2a", 0.4128, 0.4896, 0.2652], ["H", "2a", 0.4414, 0.1767, 0.164], ["H", "2a", 0.5704, 0.2559, 0.6325], ["H", "2a", 0.6054, 0.128, 1.0057], ["H", "2a", 0.7711, 0.2508, 0.5256], ["H", "2a", 0.8546, 0.1674, 0.967], ["H", "2a", 0.9817, 0.4871, 0.9885], ["B", "2a", 0.1851, 0.144, 0.2262], ["B", "2a", 0.6008, 0.1526, 0.4984]], "relaxed_in": "r²SCAN+rVV10", "starting_structure": "a calculated one from the Materials Cloud three-dimensional crystals database, as copied in the data set Massive Atomic Diversity"}, "ground_state": {"method": "r²SCAN+rVV10", "program": "dft", "energy_above_hull_meV_per_atom": 50, "magnetic_order": "none"}, "notes_on_the_results": {"notes": ["Without the coupling, neither edge is a threefold level that lies clear of the other bands, so no split-off energy is given.", "Spins at the valence edge: the band's two branches lie within 1 meV of each other. Near the zone-boundary point k = (0.5, 0, 0) they have no splitting that is linear in k, or one with a coefficient under 0.05 eV Å.", "Spins at the conduction edge: the band's two branches lie within 1 meV of each other. The edge lies 0.175 Å⁻¹ from the zone-boundary point k = (0.5, 0, 0), where time reversal makes them meet, and 11 meV lower than the band there. That is more than the splitting, so the edge has been moved by something else, and no linear coefficient describes it."]}, "run_times": {"this_property": ["r²SCAN single point (28 atoms, 48 k-points): 9 s on 4 vCPUs (AMD EPYC).", "r²SCAN single point (28 atoms, 180 k-points): 9 s on 16 vCPUs (AMD EPYC).", "r²SCAN single point with band energies (28 atoms, 48 k-points, bands at 126 k-points): 11 s on 16 vCPUs (AMD EPYC).", "r²SCAN single point with band energies, 2 runs (28 atoms, 48 k-points): 10 s (bands at 10 k-points) and 11 s (bands at 18 k-points) on 4 vCPUs (AMD EPYC).", "r²SCAN+SOC single point with band energies (28 atoms, 48 k-points, with a search for the band edges over many further k-points): 34 s on 16 vCPUs (AMD EPYC).", "Together these used 16 vCPU-minutes."]}}